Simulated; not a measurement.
{"formula": "MnF4", "space_group": "P4_2/mnm", "property": "band gap", "method": {"name": "HSE06, without phonons or spin–orbit coupling", "program": "dft", "known_error": "In our tests on 44 magnetic insulators of 3d metals, HSE06 missed the measured gap, mostly an edge of absorption, by 0.7 eV on average, and was usually too wide."}, "notes": ["Whether the gap is direct is judged in the zone of the magnetic cell, which is twice as large as the crystal's primitive cell and folds its bands.", "Excitations within a partly filled d shell can absorb light far below this gap.", "The remaining notes are on the crystal's structure and ground state.", "r²SCAN+U+rVV10 can choose the wrong magnetic order, or give one to a crystal that really has none."], "caution": "The crystal's structure or ground state is in some doubt; see the notes after the results.", "values": {"band_gap_eV": 3.81, "gap_type": "direct", "least_direct_gap_eV": 3.81, "sizes_of_the_largest_moments_within_atomic_spheres_μB": {"Mn": 2.39}}, "structure": {"cell": {"a": 7.931, "c": 3.704}, "sites": [["Mn", "4f", 0.1343, 0.1343, 0], ["F", "4g", 0.1058, 0.8942, 0], ["F", "4g", 0.3757, 0.6243, 0], ["F", "8i", 0.122, 0.349, 0]], "relaxed_in": "r²SCAN+U+rVV10 (U = 1.7 eV on Mn)", "starting_structure": "a guess, made by putting other elements into another crystal's structure, and relaxing or resizing it with learned potentials"}, "ground_state": {"method": "r²SCAN+U+rVV10", "program": "dft", "energy_above_hull_meV_per_atom": 36, "band_gap_eV": 2.18, "magnetic_order": "antiferromagnetic"}, "notes_on_the_results": {"notes": ["The remaining notes are on the crystal's structure and ground state.", "The crystal lies 36 meV per atom above another structure of this formula, one from the Materials Project in space group I4_1/a.", "In rougher runs, whose k-points may differ, another magnetic order lies only 2.3 meV per Mn above the one that is given, and has a gap in r²SCAN+U+rVV10 that is about 0.8 eV narrower."]}, "run_times": {"this_property": ["HSE06 single point with band energies (40 atoms, 3×3×3 k-mesh, bands at 4 k-points, spin-polarised): 76 s on 32 vCPUs (AMD EPYC)."]}}